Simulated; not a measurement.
{"series": "On surfaces of ZrF₄, a metal atom takes 1 Me₂amd in exchange for the surface's halide", "what_changes": "the face or the site", "about": "These values are gathered from the members' own records, and the series may have further members that aren't given here. A pair of members is compared in the methods that have both. The methods disagree on it if two put it in opposite orders, each by more than any stated margin, and it's otherwise too close to tell if one is within that margin. Signs are counted likewise. A percentage is null where the mean size is within the margin. Agreement between methods doesn't show that they're right.", "quantities": [{"quantity": "the energy to take up the last ligand from its acid, in eV", "methods_and_checks": ["A model of a step in thermal atomic layer etching. Materials and reagents are varied systematically, so this pair needn't be a known or workable etch. Each value is the energy of its equation's right side less the left, so a large positive one is a very unfavourable step. What isn't in square brackets is a gas. Each gas is the one written molecule, though some would condense or form dimers, as those of Al and Ga do strongly. Plane-wave PAW DFT, with no zero-point terms. Learned potentials proposed the structures, r²SCAN+rVV10 converged them, and any other method is a single point on those. RPBE has no dispersion term, so can put a state that dispersion binds, as it does a large adsorbed molecule, far too high. This sort missed our check against the temperatures at which chlorosilanes and TiCl₄ begin to etch fluoride powders, which tests only an order. Over 17 cases, the energy of an atom's whole removal from one flat face in r²SCAN+rVV10 put 28 of 38 like pairs (74%) in the measured order, where the mark was 75% and chance gives 50%. Those cases rest on seven slabs, and no other ligand or sort of surface was tested. With two or more ligands on the atom, one search alone can miss a far lower form. "], "members": [{"member": "β-ZrF₄(-111)", "note": "[surface] + H(Me₂amd) → [Zr with 1 Me₂amd] + HF. Me₂amd is N,N'-dimethylacetamidinate.", "r²SCAN+rVV10": -0.19, "HSE06-D3(BJ)": -0.25, "rev-vdW-DF2": -0.09, "RPBE": 0.62, "ωB97M-V": -0.21}, {"member": "β-ZrF₄(100)", "note": "[surface] + H(Me₂amd) → [Zr with 1 Me₂amd] + HF. Me₂amd is N,N'-dimethylacetamidinate.", "r²SCAN+rVV10": -0.33, "HSE06-D3(BJ)": -0.39, "rev-vdW-DF2": -0.18, "RPBE": 0.77, "ωB97M-V": -0.39}, {"member": "β-ZrF₄(100) with one added ZrF₄ unit", "note": "[surface] + H(Me₂amd) → [Zr with 1 Me₂amd] + HF. It starts from a rebuilt surface, 0.06 eV below the prepared one in r²SCAN+rVV10, in which the Zr atom has 6 F as neighbours. HSE06-D3(BJ), rev-vdW-DF2 and above all RPBE put the prepared surface below the rebuilt one, which shifts their values wherever only one side is rebuilt. Me₂amd is N,N'-dimethylacetamidinate.", "r²SCAN+rVV10": -0.41, "HSE06-D3(BJ)": -0.65, "rev-vdW-DF2": -0.5, "RPBE": -0.3, "ωB97M-V": -0.44}], "agreement": {"margin": 0.03, "all methods but RPBE": {"on_each_member's_sign": {"agree": 3, "disagree": 0}, "on_each_pair's_order": {"agree": 3, "disagree": 0}}, "all methods": {"on_each_member's_sign": {"agree": 1, "disagree": 2}, "on_each_pair's_order": {"agree": 2, "disagree": 1}}, "HSE06-D3(BJ) against r²SCAN+rVV10": {"on_each_member's_sign": {"agree": 3, "disagree": 0}, "on_each_pair's_order": {"agree": 3, "disagree": 0}, "mean_difference": -0.12, "mean_absolute_difference_as_percent_of_the_mean_size": 38.7, "mean_absolute_difference_in_changes_between_members_as_percent_of_their_mean_size": 81.8}, "rev-vdW-DF2 against r²SCAN+rVV10": {"on_each_member's_sign": {"agree": 3, "disagree": 0}, "on_each_pair's_order": {"agree": 3, "disagree": 0}, "mean_difference": 0.0533, "mean_absolute_difference_as_percent_of_the_mean_size": 36.6, "mean_absolute_difference_in_changes_between_members_as_percent_of_their_mean_size": 109.1}, "ωB97M-V against r²SCAN+rVV10": {"on_each_member's_sign": {"agree": 3, "disagree": 0}, "on_each_pair's_order": {"agree": 3, "disagree": 0}, "mean_difference": -0.0367, "mean_absolute_difference_as_percent_of_the_mean_size": 11.8, "mean_absolute_difference_in_changes_between_members_as_percent_of_their_mean_size": 18.2}, "RPBE against r²SCAN+rVV10": {"on_each_member's_sign": {"agree": 1, "disagree": 2}, "on_each_pair's_order": {"agree": 2, "disagree": 1}, "mean_difference": 0.673, "mean_absolute_difference_as_percent_of_the_mean_size": 217.2, "mean_absolute_difference_in_changes_between_members_as_percent_of_their_mean_size": 450.0}}}, {"quantity": "the energy for the atom to leave with its ligands, in eV", "methods_and_checks": ["A model of a step in thermal atomic layer etching. Materials and reagents are varied systematically, so this pair needn't be a known or workable etch. Each value is the energy of its equation's right side less the left, so a large positive one is a very unfavourable step. What isn't in square brackets is a gas. Each gas is the one written molecule, though some would condense or form dimers, as those of Al and Ga do strongly. Plane-wave PAW DFT, with no zero-point terms. Learned potentials proposed the structures, r²SCAN+rVV10 converged them, and any other method is a single point on those. RPBE has no dispersion term, so can put a state that dispersion binds, as it does a large adsorbed molecule, far too high. This sort missed our check against the temperatures at which chlorosilanes and TiCl₄ begin to etch fluoride powders, which tests only an order. Over 17 cases, the energy of an atom's whole removal from one flat face in r²SCAN+rVV10 put 28 of 38 like pairs (74%) in the measured order, where the mark was 75% and chance gives 50%. Those cases rest on seven slabs, and no other ligand or sort of surface was tested. With two or more ligands on the atom, one search alone can miss a far lower form. "], "members": [{"member": "β-ZrF₄(-111)", "note": "[Zr with 1 Me₂amd] → [vacancy] + ZrF₃(Me₂amd).", "r²SCAN+rVV10": 3.23, "HSE06-D3(BJ)": 2.91, "rev-vdW-DF2": 2.46, "RPBE": 0.46, "ωB97M-V": 3.22}, {"member": "β-ZrF₄(100)", "note": "[Zr with 1 Me₂amd] → [vacancy] + ZrF₃(Me₂amd).", "r²SCAN+rVV10": 4.08, "HSE06-D3(BJ)": 3.73, "rev-vdW-DF2": 3.08, "RPBE": 0.44, "ωB97M-V": 4.15}, {"member": "β-ZrF₄(100) with one added ZrF₄ unit", "note": "[Zr with 1 Me₂amd] → [vacancy] + ZrF₃(Me₂amd). It starts from a rebuilt surface, 0.06 eV below the prepared one in r²SCAN+rVV10, in which the Zr atom has 6 F as neighbours. HSE06-D3(BJ), rev-vdW-DF2 and above all RPBE put the prepared surface below the rebuilt one, which shifts their values wherever only one side is rebuilt.", "r²SCAN+rVV10": 2.81, "HSE06-D3(BJ)": 2.42, "rev-vdW-DF2": 2.05, "RPBE": -0.01, "ωB97M-V": 2.83}], "agreement": {"margin": 0.03, "all methods but RPBE": {"on_each_member's_sign": {"agree": 3, "disagree": 0}, "on_each_pair's_order": {"agree": 3, "disagree": 0}}, "all methods": {"on_each_member's_sign": {"agree": 2, "disagree": 0, "too_close_to_tell": 1}, "on_each_pair's_order": {"agree": 2, "disagree": 0, "too_close_to_tell": 1}}, "HSE06-D3(BJ) against r²SCAN+rVV10": {"on_each_member's_sign": {"agree": 3, "disagree": 0}, "on_each_pair's_order": {"agree": 3, "disagree": 0}, "mean_difference": -0.353, "mean_absolute_difference_as_percent_of_the_mean_size": 10.5, "mean_absolute_difference_in_changes_between_members_as_percent_of_their_mean_size": 5.5}, "rev-vdW-DF2 against r²SCAN+rVV10": {"on_each_member's_sign": {"agree": 3, "disagree": 0}, "on_each_pair's_order": {"agree": 3, "disagree": 0}, "mean_difference": -0.843, "mean_absolute_difference_as_percent_of_the_mean_size": 25.0, "mean_absolute_difference_in_changes_between_members_as_percent_of_their_mean_size": 18.9}, "ωB97M-V against r²SCAN+rVV10": {"on_each_member's_sign": {"agree": 3, "disagree": 0}, "on_each_pair's_order": {"agree": 3, "disagree": 0}, "mean_difference": 0.0267, "mean_absolute_difference_as_percent_of_the_mean_size": 1.0, "mean_absolute_difference_in_changes_between_members_as_percent_of_their_mean_size": 6.3}, "RPBE against r²SCAN+rVV10": {"on_each_member's_sign": {"agree": 2, "disagree": 0, "too_close_to_tell": 1}, "on_each_pair's_order": {"agree": 2, "disagree": 0, "too_close_to_tell": 1}, "mean_difference": -3.08, "mean_absolute_difference_as_percent_of_the_mean_size": 91.2, "mean_absolute_difference_in_changes_between_members_as_percent_of_their_mean_size": 68.5}}}, {"quantity": "the energy of the whole removal from this site, in eV", "methods_and_checks": ["A model of a step in thermal atomic layer etching. Materials and reagents are varied systematically, so this pair needn't be a known or workable etch. Each value is the energy of its equation's right side less the left, so a large positive one is a very unfavourable step. What isn't in square brackets is a gas. Each gas is the one written molecule, though some would condense or form dimers, as those of Al and Ga do strongly. Plane-wave PAW DFT, with no zero-point terms. Learned potentials proposed the structures, r²SCAN+rVV10 converged them, and any other method is a single point on those. RPBE has no dispersion term, so can put a state that dispersion binds, as it does a large adsorbed molecule, far too high. This sort missed our check against the temperatures at which chlorosilanes and TiCl₄ begin to etch fluoride powders, which tests only an order. Over 17 cases, the energy of an atom's whole removal from one flat face in r²SCAN+rVV10 put 28 of 38 like pairs (74%) in the measured order, where the mark was 75% and chance gives 50%. Those cases rest on seven slabs, and no other ligand or sort of surface was tested. With two or more ligands on the atom, one search alone can miss a far lower form. "], "members": [{"member": "β-ZrF₄(-111)", "note": "[surface] + H(Me₂amd) → [vacancy] + ZrF₃(Me₂amd) + HF.", "r²SCAN+rVV10": 3.04, "HSE06-D3(BJ)": 2.65, "rev-vdW-DF2": 2.36, "RPBE": 1.08, "ωB97M-V": 3.01}, {"member": "β-ZrF₄(100)", "note": "[surface] + H(Me₂amd) → [vacancy] + ZrF₃(Me₂amd) + HF.", "r²SCAN+rVV10": 3.75, "HSE06-D3(BJ)": 3.33, "rev-vdW-DF2": 2.9, "RPBE": 1.21, "ωB97M-V": 3.76}, {"member": "β-ZrF₄(100) with one added ZrF₄ unit", "note": "[surface] + H(Me₂amd) → [vacancy] + ZrF₃(Me₂amd) + HF. It starts from a rebuilt surface, 0.06 eV below the prepared one in r²SCAN+rVV10, in which the Zr atom has 6 F as neighbours. HSE06-D3(BJ), rev-vdW-DF2 and above all RPBE put the prepared surface below the rebuilt one, which shifts their values wherever only one side is rebuilt.", "r²SCAN+rVV10": 2.4, "HSE06-D3(BJ)": 1.77, "rev-vdW-DF2": 1.55, "RPBE": -0.31, "ωB97M-V": 2.39}], "agreement": {"margin": 0.03, "all methods but RPBE": {"on_each_member's_sign": {"agree": 3, "disagree": 0}, "on_each_pair's_order": {"agree": 3, "disagree": 0}}, "all methods": {"on_each_member's_sign": {"agree": 2, "disagree": 1}, "on_each_pair's_order": {"agree": 3, "disagree": 0}}, "HSE06-D3(BJ) against r²SCAN+rVV10": {"on_each_member's_sign": {"agree": 3, "disagree": 0}, "on_each_pair's_order": {"agree": 3, "disagree": 0}, "mean_difference": -0.48, "mean_absolute_difference_as_percent_of_the_mean_size": 15.7, "mean_absolute_difference_in_changes_between_members_as_percent_of_their_mean_size": 17.8}, "rev-vdW-DF2 against r²SCAN+rVV10": {"on_each_member's_sign": {"agree": 3, "disagree": 0}, "on_each_pair's_order": {"agree": 3, "disagree": 0}, "mean_difference": -0.793, "mean_absolute_difference_as_percent_of_the_mean_size": 25.9, "mean_absolute_difference_in_changes_between_members_as_percent_of_their_mean_size": 12.6}, "ωB97M-V against r²SCAN+rVV10": {"on_each_member's_sign": {"agree": 3, "disagree": 0}, "on_each_pair's_order": {"agree": 3, "disagree": 0}, "mean_difference": -0.01, "mean_absolute_difference_as_percent_of_the_mean_size": 0.5, "mean_absolute_difference_in_changes_between_members_as_percent_of_their_mean_size": 3.0}, "RPBE against r²SCAN+rVV10": {"on_each_member's_sign": {"agree": 2, "disagree": 1}, "on_each_pair's_order": {"agree": 3, "disagree": 0}, "mean_difference": -2.4, "mean_absolute_difference_as_percent_of_the_mean_size": 78.5, "mean_absolute_difference_in_changes_between_members_as_percent_of_their_mean_size": 55.6}}}]}